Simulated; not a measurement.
{"step": "IrCl(CO)3* → Ir(CO)3* + Cl*", "covered_by": "Al*, 12 in the cell, or 11.6 a nm²", "face": "Ir(111)", "about": "Part of a network of reactions for the thermal atomic layer deposition of Ir on itself. The slab was cut from the crystal at rev-vdW-DF2's lattice (a = 3.859 Å), and is 11.1 Å thick, with its lowest 67% of atoms held. In rev-vdW-DF2's tests of this slab with Cl, CO and an adatom, a finer k-mesh than the energies' moved an energy of adsorption by up to 0.02 eV (1.0%), a wider cell (where the site was the same) by 0.05 eV (2.3%), and more held layers by 0.06 eV (2.9%), where the percentages are of those energies' mean size.", "method": "Plane-wave PAW DFT in our DFT code. rev-vdW-DF2 made the structures and vibrations, from starts that learned potentials proposed, and r²SCAN+rVV10, optB88-vdW and RPBE are single points on those structures. optB88-vdW is close kin to rev-vdW-DF2, so their agreement shows little. RPBE has no dispersion, so it binds large fragments too weakly, to the slab and to each other. A star marks what is adsorbed. Energies are electronic, with no zero-point energy unless they say so. PET-MAD ran with D3 dispersion. The slab is Ir96, with its lowest 64 atoms held, in a cell of 1.03 nm² by 32.5 Å, with a dipole correction. Its k-mesh is 2×2 shifted for structures and 3×3 shifted for energies, which are extrapolated from a Gaussian smearing of 0.2 eV. Each energy had a search for lower electronic states. rev-vdW-DF2's also tested for a magnet, and the other methods have spin only where it found one. In a bond or a structure the slab's atoms are marked (s) and the layer's (l), and z is from the slab's highest atom under the layer alone. Atoms count as bonded within 1.22 times the sum of their covalent radii plus 0.1 Å, and hollows of different stacking aren't told apart. Wavenumbers are with the slab held still, so by the reduced mass the stretch of a bond to one of its atoms is too low, by up to about half where that atom is much the lighter. The layer is held still too, so the stretch of a heavy atom's bond to one of its light atoms can be several times too low. The layer serves as the surface. Its atoms stay near their places in the lowest arrangement found in which all touch the slab, and none of the slab's moves by over about 1.8 Å. Each energy is taken against that layer alone. Whatever the equation names is added to the whole layer. Whether such a layer would form, or last at a process's temperature, isn't tested here. Each reactant and product is at its lowest found, in a cell of its own with the whole layer. But IrCl(CO)3* was sought by landing the free molecule, so a lower form may lie behind a barrier. A path may pass through such a form, and the values still count from the given one.", "the_layer_alone_in_rev-vdW-DF2": {"copies_by_their_bonds": {"Al to 3 Ir": 12}, "contacts_of_bonding_length_between_copies": {"Al–Al": 24}}, "search": "The learned potential PET-MAD began 18 scans and 40 guesses with the bonds half made, and refined the lowest. Another search began from a low pose of IrCl(CO)3* that DFT had relaxed. DFT tried only the lowest few paths, and a lower one may exist. Moves between sites are taken to be faster than the step.", "known_errors": ["Against 15 barriers of small molecules on Ru, Rh, Ir and NiAl, derived from measurements (three are those of functionals that match molecular beams, one of them RPBE), the mean absolute error was 0.41 eV (46% of the mean size) in rev-vdW-DF2, 0.50 (55%) in r²SCAN+rVV10, 0.35 (39%) in optB88-vdW and 0.16 (18%) in RPBE. On average rev-vdW-DF2 put the 7 from the gas 0.56 eV (77%) too low, the 5 splittings on the surface 0.29 eV (31%) too low and the 3 recombinations 0.28 eV (22%) too high. In rev-vdW-DF2, 29 differences between them of over 0.2 eV (0.87 on average) were 58% off, and 86% had the right sign. So rev-vdW-DF2 missed our pass mark (0.2 eV and 25%, with differences under 50% off and 85% right in sign). RPBE met it. Trends between faces are barely tested. No measured case had a halogen, a precursor or a large ligand, or was on Mo or a silicide.", "In all 26 whole reactions that were checked against tabulated enthalpies (of metal halides, carbonyls and RuO₄), all four methods put the way from the gaseous precursor to the film too far uphill, by a mean 1.6 to 1.9 eV a molecule (47% to 57% of the mean size). Their spread doesn't show this error, and how it's shared among the steps is unknown.", "That check is of clean faces. Among spectators only two values were checked, water's binding among O on Ru and CO's barrier to burning among O on Rh (with 0.44 of a layer, against the measured 0.5), and the mean absolute error was 0.18 eV (20% of the mean size) in rev-vdW-DF2, 0.33 (37%) in r²SCAN+rVV10, 0.18 (21%) in optB88-vdW and 0.27 (30%) in RPBE. These are too few for a pass.", "A lower arrangement may exist. A fragment that is no step's reactant has seldom had such a start.", "Of 161 random states and tops on covered faces, a search twice as long from another seed found one lower by over 0.1 eV for 29 (18%), by 1.12 eV at most, and only a higher one for 25. It found one for 1 of the 2 that had none.", "In 14 random cases with no spin in the narrower cells, VASP's r²SCAN+rVV10 gave the saddles' heights over their two ends within 0.008 eV of this program's on average (1.0% of their mean size), and 0.04 eV at worst."], "outcome": "The top is a saddle that was converged on DFT's forces, with a negative curvature along its mode. DFT relaxations from its two sides gave the structures before and after it. Those could stop at 0.05 eV/Å, so either may be a shelf and no true minimum. The Ir–Cl distance is already 2.83 Å in the minimum before this saddle, which is past what counts as a bond. ", "in_rev-vdW-DF2": {"apart": {"IrCl(CO)3*": "Ir to 1 Al; Cl to 1 Al"}, "along_the_path": {"before": {"eV_against_the_top_on_the_structures_mesh": -0.08, "parting_Ir1–Cl8_Å": 2.83, "bonded": "Ir to 2 Al; C to 2 Al; O to 1 Al; Cl to 1 Al"}, "top": {"eV_against_the_top_on_the_structures_mesh": 0.0, "parting_Ir1–Cl8_Å": 3.34, "bonded": "Ir to 2 Al; C to 2 Al; O to 1 Al; Cl to 1 Al"}, "after": {"eV_against_the_top_on_the_structures_mesh": -0.08, "parting_Ir1–Cl8_Å": 3.92, "bonded": "Ir to 2 Al; C to 2 Al; O to 1 Al; Cl to 2 Al"}}, "at_the_top": {"bonds_to_the_slab_Å": {"Ir1–Al(l)": [2.51, 2.6], "C4–Al(l)": [2.15, 2.51], "O5–Al(l)": [1.89], "Cl8–Al(l)": [2.24]}, "own_bonds_Å": {"Ir1–C2": 1.93, "C2–O3": 1.15, "Ir1–C4": 1.95, "C4–O5": 1.27, "Ir1–C6": 1.93, "C6–O7": 1.15}, "bader_charge_e": -2.86, "bader_charges_e": {"Ir1": -0.57, "C2": 0.92, "O3": -1.1, "C4": 0.19, "O5": -1.3, "C6": 0.92, "O7": -1.1, "Cl8": -0.82}, "work_function_eV": {"the_layer_alone": 4.6, "with_it": 4.9}, "wavenumbers_cm-1": "57i 42 45 54 65 66 71 78 122 200 245 270 318 363 386 399 420 430 468 471 646 1299 1971 2001", "structure_Å": "Ir1 0.00 0.00 4.10; C2 0.90 1.34 5.16; O3 1.50 2.11 5.78; C4 -1.59 1.00 3.57; O5 -1.67 2.25 3.76; C6 -0.81 -1.49 5.03; O7 -1.32 -2.37 5.56; Cl8 2.54 -2.16 3.94; Al(l) -0.32 -1.23 1.93; Al(l) 0.99 1.17 2.00; Al(l) -2.94 0.30 2.04; Al(l) -1.72 2.95 2.01; Al(l) 3.51 -1.73 1.96"}}, "notes": ["Where a top lies below the reactants or the products, the barrier is only the rise to the higher of those."], "doubts": ["Some of these results are doubtful; see the notes after them."], "notes_on_the_results": {"doubts": ["IrCl(CO)3* moves an atom of the slab or the layer by 1.29 Å, so it doesn't simply lie on the face as that was cut.", "In rev-vdW-DF2 3 of 4 starts of IrCl(CO)3* didn't stay as they were. The lowest of those became Ir(CO)3* + Cl*, 2.03 eV below the given state, which may be short-lived.", "On PET-MAD 79 of 112 starts of IrCl(CO)3* broke up, so it may split as it lands. Its state is only the lowest that stayed whole.", "On PET-MAD 22 of 64 starts of IrCl(CO)3* on the clean face broke up, so it may split as it lands. Its state is only the lowest that stayed whole."]}, "run_times": ["a search for a fragment's layers with the learned potential PET-MAD (116 atoms): 816 s on 16 vCPUs (AMD EPYC).", "anneals by molecular dynamics, and relaxations with a learned potential, and not DFT (108 atoms): 103 s on one shared H100.", "relaxations with a learned potential, and not DFT (108 atoms): 1 s on one shared H100.", "rev-vdW-DF2 relaxation of a slab in our DFT code, 5 runs (108 atoms): 67 to 117 s each on 16 vCPUs (AMD EPYC, Intel Xeon).", "rev-vdW-DF2 single point on a slab in our DFT code, with a search for lower electronic states, 4 runs (108 to 116 atoms): 66 to 1,301 s each on 16 vCPUs (AMD EPYC, Intel Xeon).", "a search for a fragment's poses with the learned potential PET-MAD (116 atoms): 1,555 s on 16 vCPUs (Intel Xeon).", "a search for a step's saddles with the learned potential PET-MAD, 2 runs (116 atoms): 1,864 to 2,614 s each on 16 vCPUs (AMD EPYC, Intel Xeon).", "rev-vdW-DF2 search for a saddle and its ends in our DFT code, with the learned potential PET-MAD choosing the steps, 4 runs (116 atoms): 485 to 21,593 s each on 16 vCPUs (AMD EPYC, Intel Xeon).", "r²SCAN+rVV10 single point on a slab in our DFT code, with a search for lower electronic states, 2 runs (108 to 116 atoms): 328 to 473 s each on 16 vCPUs (AMD EPYC, Intel Xeon).", "optB88-vdW single point on a slab in our DFT code, with a search for lower electronic states, 2 runs (108 to 116 atoms): 108 to 127 s each on 16 vCPUs (AMD EPYC, Intel Xeon).", "RPBE single point on a slab in our DFT code, with a search for lower electronic states, 2 runs (108 to 116 atoms): 74 to 89 s each on 16 vCPUs (AMD EPYC).", "rev-vdW-DF2 relaxation of a held top in our DFT code, with the learned potential PET-MAD choosing the steps, 2 runs (116 atoms): 230 to 378 s each on 16 vCPUs (Intel Xeon).", "rev-vdW-DF2 force constants of an adsorbate by finite differences in our DFT code, 2 runs (116 atoms): 814 to 1,180 s each on 16 vCPUs (AMD EPYC, Intel Xeon)."]}